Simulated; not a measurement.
{"formula": "Cd5V3O(PO4)6", "space_group": "C2/c", "property": "Bader charges", "method": {"name": "r²SCAN+U (U = 1 eV on V), with Bader's analysis of the density", "program": "our DFT code", "known_error": "In our tests on over 100 crystals, our DFT code's and VASP's mean charges of an element differed by 0.01 e in the median, and by about 0.3 e at most, in perchlorates, where our DFT code's match a calculation with all the electrons."}, "notes": ["Sites are numbered by element in the order of the structure's list, and are given only where an element's atoms differ by 0.05 e or more.", "A Bader charge is not an oxidation state: in a salt it's usually smaller, and in an alloy it also counts how the atoms share the space.", "Our own script averages the atoms' charges, and gives any maximum of the density on a bond between two like atoms of a non-metal or metalloid to those atoms.", "The remaining notes are on the crystal's structure and ground state.", "In our tests on oxides, the gap in r²SCAN with a U missed measured ones by 0.5 eV on average, and was about as often too wide as too narrow.", "r²SCAN+U can choose the wrong magnetic order, or give one to a crystal that really has none."], "caution": "The crystal's structure or ground state is in some doubt; see the notes after the results.", "structure": {"cell": {"a": 16.913, "b": 4.726, "c": 24.192, "beta": 103.05}, "sites": [["Cd", "4a", 0, 0, 0], ["Cd", "8f", 0.0599, 0.4776, 0.3821], ["Cd", "8f", 0.1671, 0.4789, 0.2096], ["V", "4e", 0, 0.9414, 0.25], ["V", "8f", 0.231, 0.0077, 0.587], ["P", "8f", 0.0717, 0.0437, 0.6406], ["P", "8f", 0.1496, 0.4726, 0.0027], ["P", "8f", 0.1763, 0.0095, 0.3252], ["O", "4e", 0, 0.2799, 0.25], ["O", "8f", 0.0031, 0.1413, 0.592], ["O", "8f", 0.0628, 0.1952, 0.697], ["O", "8f", 0.0651, 0.2765, 0.1477], ["O", "8f", 0.0693, 0.375, 0.477], ["O", "8f", 0.095, 0.1561, 0.8118], ["O", "8f", 0.1338, 0.2054, 0.0358], ["O", "8f", 0.1561, 0.1401, 0.6356], ["O", "8f", 0.168, 0.2679, 0.3621], ["O", "8f", 0.1835, 0.3762, 0.951], ["O", "8f", 0.1996, 0.1105, 0.2697], ["O", "8f", 0.2107, 0.3402, 0.5422], ["O", "8f", 0.2449, 0.1885, 0.8537]], "relaxed_in": "r²SCAN+U (U = 1 eV on V)", "starting_structure": "a measured one from the Crystallography Open Database"}, "values": {"mean_charges_e": {"Cd": 1.45, "V": 2.09, "P": 3.87, "O": -1.47}, "charges_of_unlike_sites_e": {"V1": 2.15, "V2": 2.06, "O1": -0.89, "O2": -1.5, "O3": -1.47, "O4": -1.49, "O5": -1.5, "O6": -1.5, "O7": -1.5, "O8": -1.51, "O9": -1.5, "O10": -1.49, "O11": -1.49, "O12": -1.47, "O13": -1.52}, "mean_basin_volumes_Å3": {"Cd": 15.0, "V": 8.0, "P": 2.8, "O": 14.2}}, "ground_state": {"method": "r²SCAN+U", "program": "our DFT code", "energy_above_hull_meV_per_atom": 0, "magnetic_order": "ferrimagnetic", "kind_of_order_is_decided_in_this_method": false}, "notes_on_the_results": {"notes": ["The remaining notes are on the crystal's structure and ground state.", "The magnetic order is undecided, since the lowest states are too close to rank with confidence.", "The gap depends on the order: in r²SCAN+U and on the same k-points, another state, with opposed spins and no net moment, has a gap that is 0.11 eV wider."]}, "run_times": {"this_property": ["Our DFT code, r²SCAN+U single point with Bader charges (78 atoms, 64 k-points, spin-polarised): 13 min on 16 vCPUs (Intel Xeon)."]}}